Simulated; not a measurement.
{"series": "The ions of RhMeFₙ, in the gas", "what_changes": "the number of F ligands, n", "about": "These values are gathered from the members' own records, and the series may have further members that aren't given here. A pair of members is compared in the methods that have both. The methods disagree on it if two put it in opposite orders, each by more than any stated margin, and it's otherwise too close to tell if one is within that margin. Signs are counted likewise. A percentage is null where the mean size is within the margin. Agreement between methods doesn't show that they're right.", "quantities": [{"quantity": "the vertical ionisation energy, in eV", "methods_and_checks": ["Single points in PySCF, in a triple-zeta basis with diffuse functions (quadruple zeta for CCSD(T)), on ωB97X-D3(BJ) structures, with a shared spin–orbit shift and, unless the value is vertical, zero-point energy. A member may never have been made. The check that follows covers only the members that are marked as within it. On 24 measured vertical ionisation energies of transition metals' compounds (d⁰ and d¹⁰ halides and oxides, metallocenes and two carbonyls), ωB97M-V is off by a mean of 0.22 eV (2.3%), which passes the limit of 5% that was set beforehand, as do its trends."], "members": [{"member": "RhMe", "note": "In the reference determinant of CCSD(T), RhMe⁺ at the neutral's structure is a mixture of spins (⟨S²⟩ is 0.99, against 0.75 for a pure doublet), which makes CCSD(T) and B2GP-PLYP-D3(BJ) less sure. The singlet of RhMe lies too close to its triplet to be sure of its spin.", "ωB97M-V": 7.76, "PBE0-D3(BJ)": 7.99, "r²SCAN-D4": 8.08, "B2GP-PLYP-D3(BJ)": 8.1, "CCSD(T)": 7.94}, {"member": "RhMeF", "note": "In the reference determinant of B2GP-PLYP-D3(BJ), RhMeF⁺ at the neutral's structure is a mixture of spins (⟨S²⟩ is 2.19, against 2.00 for a pure triplet), which makes B2GP-PLYP-D3(BJ) less sure.", "ωB97M-V": 9.07, "PBE0-D3(BJ)": 8.97, "r²SCAN-D4": 8.81, "B2GP-PLYP-D3(BJ)": 9.19, "CCSD(T)": 9.05}, {"member": "RhMeF2", "ωB97M-V": 10.2, "PBE0-D3(BJ)": 10.03, "r²SCAN-D4": 9.79, "B2GP-PLYP-D3(BJ)": 10.14, "CCSD(T)": 10.18}], "agreement": {"margin": 0.05, "all methods": {"on_each_member's_sign": {"agree": 3, "disagree": 0}, "on_each_pair's_order": {"agree": 3, "disagree": 0}}, "PBE0-D3(BJ) against ωB97M-V": {"on_each_member's_sign": {"agree": 3, "disagree": 0}, "on_each_pair's_order": {"agree": 3, "disagree": 0}, "mean_difference": -0.0133, "mean_absolute_difference_as_percent_of_the_mean_size": 1.8, "mean_absolute_difference_in_changes_between_members_as_percent_of_their_mean_size": 16.4}, "r²SCAN-D4 against ωB97M-V": {"on_each_member's_sign": {"agree": 3, "disagree": 0}, "on_each_pair's_order": {"agree": 3, "disagree": 0}, "mean_difference": -0.117, "mean_absolute_difference_as_percent_of_the_mean_size": 3.7, "mean_absolute_difference_in_changes_between_members_as_percent_of_their_mean_size": 29.9}, "B2GP-PLYP-D3(BJ) against ωB97M-V": {"on_each_member's_sign": {"agree": 3, "disagree": 0}, "on_each_pair's_order": {"agree": 3, "disagree": 0}, "mean_difference": 0.133, "mean_absolute_difference_as_percent_of_the_mean_size": 1.9, "mean_absolute_difference_in_changes_between_members_as_percent_of_their_mean_size": 16.4}, "CCSD(T) against ωB97M-V": {"on_each_member's_sign": {"agree": 3, "disagree": 0}, "on_each_pair's_order": {"agree": 3, "disagree": 0}, "mean_difference": 0.0467, "mean_absolute_difference_as_percent_of_the_mean_size": 0.8, "mean_absolute_difference_in_changes_between_members_as_percent_of_their_mean_size": 8.2}}}, {"quantity": "the adiabatic ionisation energy, in eV", "methods_and_checks": ["Single points in PySCF, in a triple-zeta basis with diffuse functions (quadruple zeta for CCSD(T)), on ωB97X-D3(BJ) structures, with a shared spin–orbit shift and, unless the value is vertical, zero-point energy. A member may never have been made. Each ion has the lowest form that any start reached. Other isomers weren't searched for, and may lie lower. The check that follows covers only the members that are marked as within it. On 23 measured adiabatic ionisation energies of transition metals' compounds (small oxides, carbonyls, Cp compounds and three monofluorides), ωB97M-V is off by a mean of 0.22 eV (2.9%), which passes the limit of 5% that was set beforehand, as do its trends."], "members": [{"member": "RhMe", "note": "The singlet of RhMe lies too close to its triplet to be sure of its spin. In the reference determinant of CCSD(T), RhMe⁺ is a mixture of spins (⟨S²⟩ is 0.96, against 0.75 for a pure doublet), which makes CCSD(T) and B2GP-PLYP-D3(BJ) less sure.", "ωB97M-V": 7.68, "PBE0-D3(BJ)": 7.9, "r²SCAN-D4": 7.99, "B2GP-PLYP-D3(BJ)": 8.0, "CCSD(T)": 7.86}, {"member": "RhMeF", "ωB97M-V": 8.95, "PBE0-D3(BJ)": 8.82, "r²SCAN-D4": 8.67, "B2GP-PLYP-D3(BJ)": 9.0, "CCSD(T)": 8.89}, {"member": "RhMeF2", "ωB97M-V": 10.01, "PBE0-D3(BJ)": 9.83, "r²SCAN-D4": 9.65, "B2GP-PLYP-D3(BJ)": 9.92, "CCSD(T)": 9.98}], "agreement": {"margin": 0.05, "all methods": {"on_each_member's_sign": {"agree": 3, "disagree": 0}, "on_each_pair's_order": {"agree": 3, "disagree": 0}}, "PBE0-D3(BJ) against ωB97M-V": {"on_each_member's_sign": {"agree": 3, "disagree": 0}, "on_each_pair's_order": {"agree": 3, "disagree": 0}, "mean_difference": -0.03, "mean_absolute_difference_as_percent_of_the_mean_size": 2.0, "mean_absolute_difference_in_changes_between_members_as_percent_of_their_mean_size": 17.2}, "r²SCAN-D4 against ωB97M-V": {"on_each_member's_sign": {"agree": 3, "disagree": 0}, "on_each_pair's_order": {"agree": 3, "disagree": 0}, "mean_difference": -0.11, "mean_absolute_difference_as_percent_of_the_mean_size": 3.6, "mean_absolute_difference_in_changes_between_members_as_percent_of_their_mean_size": 28.8}, "B2GP-PLYP-D3(BJ) against ωB97M-V": {"on_each_member's_sign": {"agree": 3, "disagree": 0}, "on_each_pair's_order": {"agree": 3, "disagree": 0}, "mean_difference": 0.0933, "mean_absolute_difference_as_percent_of_the_mean_size": 1.7, "mean_absolute_difference_in_changes_between_members_as_percent_of_their_mean_size": 17.6}, "CCSD(T) against ωB97M-V": {"on_each_member's_sign": {"agree": 3, "disagree": 0}, "on_each_pair's_order": {"agree": 3, "disagree": 0}, "mean_difference": 0.03, "mean_absolute_difference_as_percent_of_the_mean_size": 1.0, "mean_absolute_difference_in_changes_between_members_as_percent_of_their_mean_size": 10.3}}}, {"quantity": "the adiabatic electron affinity, in eV", "methods_and_checks": ["Single points in PySCF, in a triple-zeta basis with diffuse functions (quadruple zeta for CCSD(T)), on ωB97X-D3(BJ) structures, with a shared spin–orbit shift and, unless the value is vertical, zero-point energy. A member may never have been made. Each ion has the lowest form that any start reached. Other isomers weren't searched for, and may lie lower. The check that follows covers only the members that are marked as within it. On 36 measured adiabatic electron affinities of transition metals' compounds (mostly oxides and carbonyls, with only two halides), ωB97M-V is off by a mean of 0.20 eV (9.8%), which passes the limit of 12% that was set beforehand, as do its trends."], "members": [{"member": "RhMe", "note": "The singlet of RhMe lies too close to its triplet to be sure of its spin. In the reference determinant of CCSD(T), RhMe⁻ is a mixture of spins (⟨S²⟩ is 1.18, against 0.75 for a pure doublet), which makes CCSD(T) and B2GP-PLYP-D3(BJ) less sure.", "ωB97M-V": 0.8, "PBE0-D3(BJ)": 0.79, "r²SCAN-D4": 0.93, "B2GP-PLYP-D3(BJ)": 0.67, "CCSD(T)": 0.97}, {"member": "RhMeF", "ωB97M-V": 2.02, "PBE0-D3(BJ)": 1.95, "r²SCAN-D4": 1.98, "B2GP-PLYP-D3(BJ)": 2.08, "CCSD(T)": 2.15}, {"member": "RhMeF2", "ωB97M-V": 2.78, "PBE0-D3(BJ)": 2.57, "r²SCAN-D4": 2.43, "B2GP-PLYP-D3(BJ)": 2.77, "CCSD(T)": 2.74}], "agreement": {"margin": 0.05, "all methods": {"on_each_member's_sign": {"agree": 3, "disagree": 0}, "on_each_pair's_order": {"agree": 3, "disagree": 0}}, "PBE0-D3(BJ) against ωB97M-V": {"on_each_member's_sign": {"agree": 3, "disagree": 0}, "on_each_pair's_order": {"agree": 3, "disagree": 0}, "mean_difference": -0.0967, "mean_absolute_difference_as_percent_of_the_mean_size": 5.2, "mean_absolute_difference_in_changes_between_members_as_percent_of_their_mean_size": 10.1}, "r²SCAN-D4 against ωB97M-V": {"on_each_member's_sign": {"agree": 3, "disagree": 0}, "on_each_pair's_order": {"agree": 3, "disagree": 0}, "mean_difference": -0.0867, "mean_absolute_difference_as_percent_of_the_mean_size": 9.3, "mean_absolute_difference_in_changes_between_members_as_percent_of_their_mean_size": 24.2}, "B2GP-PLYP-D3(BJ) against ωB97M-V": {"on_each_member's_sign": {"agree": 3, "disagree": 0}, "on_each_pair's_order": {"agree": 3, "disagree": 0}, "mean_difference": -0.0267, "mean_absolute_difference_as_percent_of_the_mean_size": 3.6, "mean_absolute_difference_in_changes_between_members_as_percent_of_their_mean_size": 9.6}, "CCSD(T) against ωB97M-V": {"on_each_member's_sign": {"agree": 3, "disagree": 0}, "on_each_pair's_order": {"agree": 3, "disagree": 0}, "mean_difference": 0.0867, "mean_absolute_difference_as_percent_of_the_mean_size": 6.1, "mean_absolute_difference_in_changes_between_members_as_percent_of_their_mean_size": 10.6}}}, {"quantity": "the peak of the total cross section for ionisation by electrons, in Å²", "methods_and_checks": ["The binary-encounter-Bethe (BEB) model, on PySCF's Hartree–Fock orbitals with its threshold moved to DFT's ionisation energy, or on G₀W₀'s levels from ωB97X-D3(BJ). Both have core potentials beyond Ne. On 1 measured peak cross section of a transition metal's compound, BEB on Hartree–Fock's levels is off by 0.30 Å² (2.0%), but that is too few to judge."], "members": [{"member": "RhMe", "note": "The singlet of RhMe lies too close to its triplet to be sure of its spin.", "BEB on Hartree–Fock's levels": 9.36, "BEB on G₀W₀'s levels": 11.3}, {"member": "RhMeF", "BEB on Hartree–Fock's levels": 9.21, "BEB on G₀W₀'s levels": 11.2}, {"member": "RhMeF2", "BEB on Hartree–Fock's levels": 8.86, "BEB on G₀W₀'s levels": 11.0}], "agreement": {"BEB on G₀W₀'s levels against BEB on Hartree–Fock's levels": {"on_each_member's_sign": {"agree": 3, "disagree": 0}, "on_each_pair's_order": {"agree": 3, "disagree": 0}, "mean_difference": 2.02, "mean_absolute_difference_as_percent_of_the_mean_size": 22.1, "mean_absolute_difference_in_changes_between_members_as_percent_of_their_mean_size": 40.0}}}, {"quantity": "the mean static electronic polarisability, in Å³", "methods_and_checks": ["ωB97M-V without its VV10 term, in PySCF, with all electrons in x2c-TZVPPall and diffuse functions. The polarisability is the electronic part alone, from the dipole in small static fields. The check that follows covers only the members that are marked as within it. On 16 measured polarisabilities (of hydrides, halides, three metallocenes and OsO4), ωB97M-V is off by a mean of 0.31 Å³ (3.6%), which passes the limit of 6% that was set beforehand, as do its trends."], "members": [{"member": "RhMe", "note": "The singlet of RhMe lies too close to its triplet to be sure of its spin.", "ωB97M-V": 8.3}, {"member": "RhMeF", "ωB97M-V": 7.25}, {"member": "RhMeF2", "ωB97M-V": 7.37}]}]}